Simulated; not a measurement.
{"formula": "Dy2S3", "space_group": "Pnma", "property": "band gap under pressure", "method": {"name": "r²SCAN, from cells of slightly less and more volume with the shape and atoms relaxed, at 0 K", "program": "our DFT code", "known_error": "In our tests of r²SCAN on nine mostly stiff crystals without moments, the gap's dE/d ln V was on average 1.0 eV from the measured one and its dE/dP 7 meV per GPa, though a soft crystal's error per GPa can be many times that; none of those tests used our PAW files with 4f in the core."}, "notes": ["With 4f held in the core, the band edges are those of the other electrons, and the real crystal may have a 4f level between them.", "The remaining notes are on the crystal's structure and ground state.", "A real form can lie above another if it is made at high pressure or temperature. DFT can also misrank two forms, as r²SCAN puts rutile above anatase, and hcp Co above bcc.", "Dy is calculated as trivalent, with its 4f electrons held in the core, so their moment and levels are left out. Its PAW file is pslibrary's, regenerated with an added f projector that was set by agreement with VASP."], "caution": "The crystal's structure or ground state is in some doubt; see the notes after the results.", "structure": {"cell": {"a": 10.617, "b": 3.862, "c": 10.468}, "sites": [["Dy", "4c", 0.0102, 0.25, 0.1866], ["Dy", "4c", 0.1918, 0.25, 0.5039], ["S", "4c", 0.1191, 0.25, 0.9444], ["S", "4c", 0.2727, 0.25, 0.1955], ["S", "4c", 0.4539, 0.25, 0.873]], "relaxed_in": "r²SCAN", "starting_structure": "a measured one from the Crystallography Open Database"}, "values": {"gap_slope_with_pressure_meV_per_GPa": -39.9, "gap_slope_with_log_volume_eV": 3.4, "least_direct_gap_slope_with_log_volume_eV": 3.4, "hydrostatic_bulk_modulus_GPa": 85.4}, "ground_state": {"method": "r²SCAN", "program": "our DFT code", "energy_above_hull_meV_per_atom": 7, "band_gap_eV": 0.89, "magnetic_order_without_4f_moments": "none"}, "notes_on_the_results": {"notes": ["With 2% less and more volume (steps of 0.02 in ln V), and the shape and atoms relaxed, the pressure changes by +1.79 and −1.63 GPa, which is a bulk modulus of 85.4 GPa. Each 1% of volume changes a by 0.24%, b by 0.28% and c by 0.48%.", "The r²SCAN gap changes by −67 meV when squeezed and by +69 meV when stretched, so dE/d ln V is 3.40 eV and dE/dP is −39.9 meV per GPa.", "The gap stays direct, so the least direct gap has nearly the same slope.", "The remaining notes are on the crystal's structure and ground state.", "The crystal lies 7 meV per atom above another structure of this formula, one built by analogy with a form of Tm₂S₃, in space group Ia-3.", "At its size, the gap in r²SCAN is typically 20 to 40% too narrow, by our tests, and can be under half the real one."]}, "run_times": {"this_property": ["Our DFT code, r²SCAN relaxation in a fixed cell, 6 runs (20 atoms, 90 k-points): from 17 s (3 steps) to 34 s (4 steps) on 16 vCPUs (AMD EPYC), summing to 2.5 min.", "Our DFT code, r²SCAN single point with band energies, 3 runs (20 atoms, bands at 24 k-points): from 10 s to 15 s (both of those: 72 k-points) on 16 vCPUs (AMD EPYC), summing to 37 s.", "Together these used 50 vCPU-minutes."]}}